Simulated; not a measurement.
{"formula": "LaCuON", "space_group": "P4/nmm", "property": "magnetocrystalline anisotropy and orbital moments", "method": {"name": "r²SCAN with spin–orbit coupling, in the projected form, by second variation, summed by tetrahedra", "program": "dft", "known_error": "On 20 ferromagnetic metals in our tests, given their measured structures and orders, it had the measured easy direction for 16 and the anisotropy constant within a factor of two for 10, but another order can reverse its sign. r²SCAN has no unique form for spins that can tilt. On 60 random magnets with small cells, in the DFT code but with smearing, older PAW data and coarser k-meshes, the spin–orbit part in its multicollinear form, which we trust less, differed from the projected form's by a median of 21%, and had the other sign for 6. In the projected form, second variation came within 10% of self-consistent runs for 56 of the 58 of those that had both."}, "notes": ["These values belong to the calculated collinear order, which may well not be the real one, and another order would have others.", "The anisotropy field is 2K/M, the magnetic hardness is √(K/μ₀M²), and the bound on the energy product is for a coercivity as large as that field.", "The anisotropy is for 0 K, and includes the dipolar energy. We haven't tested the orbital moments against measurements.", "The remaining notes are on the crystal's structure and ground state.", "r²SCAN can give a metal moments that are too large, or that the real one lacks, and can choose the wrong order."], "caution": "The crystal's structure or ground state is in some doubt; see the notes after the results.", "values": {"anisotropy_constant_MJ_per_m3": 0.99, "anisotropy_energy_meV_per_magnetic_atom": 0.36, "easy_axis": "c", "direction_is_clear_of_the_k_point_error": true, "anisotropy_field_T": 12, "magnetic_hardness_parameter": 5.51, "bound_on_the_energy_product_kJ_per_m3": 8, "spin_magnetisation_T": 0.2, "orbital_moments_μB": {"spins along c": {"Cu": 0.055, "N": -0.011}, "spins along a": {"Cu": 0.019, "N": -0.001}}}, "structure": {"origin_choice": 2, "cell": {"a": 3.901, "c": 7.567}, "sites": [["La", "2c", 0.25, 0.25, 0.3293], ["Cu", "2a", 0.75, 0.25, 0], ["O", "2b", 0.75, 0.25, 0.5], ["N", "2c", 0.25, 0.25, 0.9105]], "relaxed_in": "r²SCAN", "starting_structure": "a calculated one from the Open Quantum Materials Database"}, "ground_state": {"method": "r²SCAN", "program": "dft", "energy_above_hull_meV_per_atom": 382, "magnetic_order": "ferromagnetic", "kind_of_order_is_decided_in_this_method": false}, "notes_on_the_results": {"notes": ["Spin–orbit coupling is added to the collinear state by second variation. In r²SCAN the spin moments within atomic spheres are Cu 0.43, N 0.48 μB. The magnetic atoms are taken to be those of Cu.", "The easy axis is c. Spins at right angles to it, along a, cost 0.355 meV per magnetic atom more, so K = 0.99 MJ/m³, to within about 0.01 from the k-points and how they are summed.", "In meV per magnetic atom, the energy along a less that along c is made of +0.359 from spin–orbit coupling in second variation with smearing, +0.007 from removing the smearing and −0.010 from the dipolar fields between the atoms (without a sample's shape). Half the change in each element's spin–orbit energy is La +0.032, Cu +0.344, O +0.000, N −0.026. That splits what two elements cause together equally between them, and would add up to the first part if second order were exact.", "Orbital moments are means over a site's atoms, projected on orthogonalised (Löwdin) atomic orbitals, in second variation, and positive where parallel to the atom's spin.", "The dipolar part is summed over the spin density of the run without spin–orbit coupling. It leaves out each atom's field on itself, taking an atom to be all the points that lie nearest to it.", "In its projected form, r²SCAN sees the spin density only along the direction that is being tested, so a tilt of the spins away from that direction has no exchange field.", "The finest k-mesh has 3,456 points. The directions' energies are summed on it by tetrahedra, which have no smearing but converge more slowly with the k-mesh. The density, the spin and orbital moments and the elements' shares have a Gaussian smearing of 0.1 eV. The PAW data and the cutoff, of 594 eV, are the defaults of the DFT code.", "The remaining notes are on the crystal's structure and ground state.", "Started from a learned potential's guess instead, DFT relaxes the crystal into another form, with space group P4/nmm and 15.37 Å³ per atom, which is 42 meV per atom lower, and which the energy above the hull doesn't count.", "The magnetic order is undecided, since the lowest states are too close to rank with confidence."]}, "run_times": {"this_property": ["r²SCAN single point (8 atoms, 432 k-points, spin-polarised): 16 s on 4 vCPUs (Intel Xeon).", "NumPy and SciPy, dipolar sum over the spin density: 3 s on 4 vCPUs (Intel Xeon).", "r²SCAN single point with force-theorem magnetic anisotropy, continued from the converged state (8 atoms, 432 k-points, 3,456-point k-mesh for the non-self-consistent bands, spin-polarised): 1.9 min on 4 vCPUs (Intel Xeon).", "Together these used 9.1 vCPU-minutes."]}}